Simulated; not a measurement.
{"formula": "BiIn2S4", "space_group": "Imma", "property": "electric field gradients and quadrupole couplings", "method": {"name": "r²SCAN+rVV10", "program": "dft", "known_error": "In our tests on 74 crystals, 83 quadrupole couplings of various elements lay typically 10% from the measured ones, and within 25% four times in five, though small ones can be far off."}, "notes": ["The gradients are for atoms at rest. Vzz is the tensor's principal value of largest size. A coupling is the size of eQVzz/h, for the isotope's tabulated quadrupole moment Q (Stone, IAEA, INDC(NDS)-0833, 2021, and for Bi arXiv:2503.19488). A site's number counts its element's sites in the structure's order. The gradients are calculated with harder PAW data than usual, which can change the gradients at elements other than Bi by about a tenth.", "Spin–orbit coupling is left out, which can move the gradients at and beside Bi and In. In our tests it moved some heavy elements' by next to nothing, and Bi's in Bi₂Se₃ by over half.", "The remaining notes are on the crystal's structure and ground state.", "Another structure of this formula, one built by analogy with a form of BiGa₂S₄, in space group P4/nnc, lies 79 meV per atom below the crystal."], "caution": "Some of these results are doubtful; see the notes after them.", "values": {"sites": {"Bi": {"Vzz_1e21_V_per_m2": -16.7, "asymmetry": 0.13, "Vzz_axis": "at 50° to its shortest bond (to S)", "isotope": "209Bi", "quadrupole_coupling_size_MHz": 171, "highest_NQR_line_MHz": 28.4}, "In1": {"Vzz_1e21_V_per_m2": -2.17, "asymmetry": 0.12, "isotope": "115In", "quadrupole_coupling_size_MHz": 40.5, "highest_NQR_line_MHz": 6.74}, "In2": {"Vzz_1e21_V_per_m2": -1.48, "asymmetry": 0.83, "isotope": "115In", "quadrupole_coupling_size_MHz": 27.6, "highest_NQR_line_MHz": 4.33}, "S1": {"Vzz_1e21_V_per_m2": 6.74, "asymmetry": 0.17, "isotope": "33S", "quadrupole_coupling_size_MHz": 11.3, "highest_NQR_line_MHz": 5.68}, "S2": {"Vzz_1e21_V_per_m2": 6.02, "asymmetry": 0.14, "isotope": "33S", "quadrupole_coupling_size_MHz": 10.1, "highest_NQR_line_MHz": 5.06}}}, "structure": {"cell": {"a": 7.875, "b": 8.095, "c": 11.25}, "sites": [["Bi", "4a", 0, 0, 0], ["In", "4c", 0.25, 0.25, 0.25], ["In", "4e", 0, 0.25, 0.6342], ["S", "8h", 0, 0.024, 0.2501], ["S", "8i", 0.2487, 0.25, 0.0102]], "relaxed_in": "r²SCAN+rVV10", "starting_structure": "a calculated one from the Alexandria database"}, "ground_state": {"method": "r²SCAN+rVV10", "program": "dft", "energy_above_hull_meV_per_atom": 120, "magnetic_order": "none"}, "notes_on_the_results": {"notes": ["Among the atoms of Bi, Vzz lies along 2 different directions.", "By Löwdin's projections, Bi's p orbital along the axis of Vzz holds 0.74 electrons, and the two across it 0.70 each on average. These counts move charge from anions to cations, so they compare only between sites with like neighbours, and to about 0.03 electron. In our tests an imbalance of under 0.2 electron followed the gradient poorly.", "At In1, In2, S1 and S2, a coarser mesh of k-points may change the gradient by up to a quarter, or by 0.04 × 10²¹ V/m² where it is small.", "Where the asymmetry is near 1, Vzz's sign and axis say little.", "The remaining notes are on the crystal's structure and ground state.", "Spin–orbit coupling takes the ground state's density of states at the Fermi level from 0.25 to 0.30 per eV per atom."]}, "run_times": {"this_property": ["r²SCAN+rVV10 single point with electric field gradients, 2 runs (14 atoms, 800 eV cutoff): 24 s (8×8×8 k-mesh) and 24 s (288 k-points) on 16 vCPUs (AMD EPYC).", "r²SCAN+rVV10 single point (14 atoms, 288 k-points): 14 s on 16 vCPUs (AMD EPYC).", "Together these used 17 vCPU-minutes."]}}